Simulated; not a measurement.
{"formula": "Be2(BO3)(OH)·H2O", "space_group": "P1", "property": "shifts of the vibrations at Γ with pressure", "method": {"name": "harmonic modes at Γ, from force constants by displacements in r²SCAN+rVV10, in cells with 2% less and more volume, with the shape and atoms relaxed", "program": "The DFT code, with our own scripts for the modes and their slopes", "known_error": "In our tests on 14 insulators without moments, half of 62 measured slopes, all under 10 cm⁻¹ per GPa, were met within 0.4, and nine in ten within 1.1."}, "notes": ["A Grüneisen parameter is −d ln ν/d ln V, and a slope is that times the frequency over the bulk modulus, both at zero pressure and 0 K.", "In our tests, two codes' Grüneisen parameters differed by up to 0.15 for lines above 170 cm⁻¹, and mostly by up to 0.4 for those from 90 to 150, and none under 90 was compared. For a line near 90 cm⁻¹ that pressure softens fast, they were −5.9 and −4.4.", "Polar modes are taken at their transverse frequencies.", "The cell's angles change too, so the axes' changes needn't add up to the volume's.", "The remaining notes are on the crystal's structure and ground state.", "The gap in r²SCAN+rVV10 is typically 20 to 30% too narrow, by our tests."], "structure": {"cell": {"a": 4.413, "b": 4.427, "c": 5.241, "alpha": 91.36, "beta": 91.08, "gamma": 119.84}, "sites": [["Be", "1a", 0, 0, 0], ["Be", "1a", 0.3391, 0.678, 0.2064], ["H", "1a", 0.1253, 0.8639, 0.6099], ["H", "1a", 0.2359, 0.4684, 0.583], ["H", "1a", 0.7478, 0.8681, 0.6072], ["B", "1a", 0.6704, 0.3404, 0.0981], ["O", "1a", 0.3456, 0.6987, 0.5123], ["O", "1a", 0.3617, 0.0321, 0.1011], ["O", "1a", 0.6708, 0.6499, 0.101], ["O", "1a", 0.9797, 0.3398, 0.0917], ["O", "1a", 0.9941, 0.9798, 0.6845]], "relaxed_in": "r²SCAN+rVV10", "starting_structure": "a calculated one from the Open Quantum Materials Database"}, "values": {"highest_mode_slope_cm-1_per_GPa": -13.8, "highest_mode_gruneisen_parameter": -0.23, "least_gruneisen_parameter_of_modes_from_50_cm-1": -1.01, "modes": [{"frequency_cm-1": 130, "symmetry": "A", "allowed_in": "Raman and infrared", "gruneisen_parameter": -0.2, "slope_cm-1_per_GPa": -0.4, "kinetic_energy_and_motion": "O 89%"}, {"frequency_cm-1": 142, "symmetry": "A", "allowed_in": "Raman and infrared", "gruneisen_parameter": -0.1, "slope_cm-1_per_GPa": -0.2, "kinetic_energy_and_motion": "O 90%"}, {"frequency_cm-1": 256, "symmetry": "A", "allowed_in": "Raman and infrared", "gruneisen_parameter": 1.24, "slope_cm-1_per_GPa": 5.3, "kinetic_energy_and_motion": "O 87%"}, {"frequency_cm-1": 300, "symmetry": "A", "allowed_in": "Raman and infrared", "gruneisen_parameter": 1.54, "slope_cm-1_per_GPa": 7.6, "kinetic_energy_and_motion": "O 91%"}, {"frequency_cm-1": 345, "symmetry": "A", "allowed_in": "Raman and infrared", "gruneisen_parameter": 0.24, "slope_cm-1_per_GPa": 1.4, "kinetic_energy_and_motion": "O 90%; turns BO₃ groups"}, {"frequency_cm-1": 360, "symmetry": "A", "allowed_in": "Raman and infrared", "gruneisen_parameter": 0.84, "slope_cm-1_per_GPa": 5.0, "kinetic_energy_and_motion": "O 91%"}, {"frequency_cm-1": 389, "symmetry": "A", "allowed_in": "Raman and infrared", "gruneisen_parameter": 0.5, "slope_cm-1_per_GPa": 3.2, "kinetic_energy_and_motion": "O 77%"}, {"frequency_cm-1": 409, "symmetry": "A", "allowed_in": "Raman and infrared", "gruneisen_parameter": 0.63, "slope_cm-1_per_GPa": 4.3, "kinetic_energy_and_motion": "O 76%, Be 18%"}, {"frequency_cm-1": 596, "symmetry": "A", "allowed_in": "Raman and infrared", "gruneisen_parameter": 0.45, "slope_cm-1_per_GPa": 4.5, "kinetic_energy_and_motion": "O 80%, B 18%; turns BO₃ groups"}, {"frequency_cm-1": 653, "symmetry": "A", "allowed_in": "Raman and infrared", "gruneisen_parameter": 0.33, "slope_cm-1_per_GPa": 3.5, "kinetic_energy_and_motion": "Be 56%, O 27%"}, {"frequency_cm-1": 667, "symmetry": "A", "allowed_in": "Raman and infrared", "gruneisen_parameter": 0.28, "slope_cm-1_per_GPa": 3.0, "kinetic_energy_and_motion": "Be 61%, O 30%"}, {"frequency_cm-1": 683, "symmetry": "A", "allowed_in": "Raman and infrared", "gruneisen_parameter": 0.8, "slope_cm-1_per_GPa": 9.1, "kinetic_energy_and_motion": "H 81%"}, {"frequency_cm-1": 690, "symmetry": "A", "allowed_in": "Raman and infrared", "gruneisen_parameter": 0.52, "slope_cm-1_per_GPa": 5.9, "kinetic_energy_and_motion": "B 33%, Be 31%, O 22%"}, {"frequency_cm-1": 750, "symmetry": "A", "allowed_in": "Raman and infrared", "gruneisen_parameter": 0.59, "slope_cm-1_per_GPa": 7.3, "kinetic_energy_and_motion": "Be 57%, O 27%; stretches Be–O"}, {"frequency_cm-1": 765, "symmetry": "A", "allowed_in": "Raman and infrared", "gruneisen_parameter": 0.71, "slope_cm-1_per_GPa": 9.0, "kinetic_energy_and_motion": "Be 72%, O 24%; stretches Be–O"}, {"frequency_cm-1": 779, "symmetry": "A", "allowed_in": "Raman and infrared", "gruneisen_parameter": 0.41, "slope_cm-1_per_GPa": 5.3, "kinetic_energy_and_motion": "Be 41%, O 40%, B 18%; stretches Be–O"}, {"frequency_cm-1": 817, "symmetry": "A", "allowed_in": "Raman and infrared", "gruneisen_parameter": 0.43, "slope_cm-1_per_GPa": 5.8, "kinetic_energy_and_motion": "Be 70%, O 26%; stretches Be–O"}, {"frequency_cm-1": 827, "symmetry": "A", "allowed_in": "Raman and infrared", "gruneisen_parameter": 0.65, "slope_cm-1_per_GPa": 8.9, "kinetic_energy_and_motion": "O 60%, Be 38%; stretches Be–O"}, {"frequency_cm-1": 833, "symmetry": "A", "allowed_in": "Raman and infrared", "gruneisen_parameter": 0.58, "slope_cm-1_per_GPa": 8.0, "kinetic_energy_and_motion": "O 56%, Be 40%; stretches Be–O"}, {"frequency_cm-1": 922, "symmetry": "A", "allowed_in": "Raman and infrared", "gruneisen_parameter": 0.61, "slope_cm-1_per_GPa": 9.3, "kinetic_energy_and_motion": "H 71%, Be 20%; turns OH groups"}, {"frequency_cm-1": 1000, "symmetry": "A", "allowed_in": "Raman and infrared", "gruneisen_parameter": 0.31, "slope_cm-1_per_GPa": 5.2, "kinetic_energy_and_motion": "O 96%; stretches B–O symmetrically"}, {"frequency_cm-1": 1012, "symmetry": "A", "allowed_in": "Raman and infrared", "gruneisen_parameter": 0.74, "slope_cm-1_per_GPa": 12.4, "kinetic_energy_and_motion": "H 87%; turns H₂O groups"}, {"frequency_cm-1": 1149, "symmetry": "A", "allowed_in": "Raman and infrared", "gruneisen_parameter": 0.36, "slope_cm-1_per_GPa": 6.9, "kinetic_energy_and_motion": "H 92%; turns H₂O groups"}, {"frequency_cm-1": 1224, "symmetry": "A", "allowed_in": "Raman and infrared", "gruneisen_parameter": 0.68, "slope_cm-1_per_GPa": 13.8, "kinetic_energy_and_motion": "H 97%; turns H₂O groups"}, {"frequency_cm-1": 1320, "symmetry": "A", "allowed_in": "Raman and infrared", "gruneisen_parameter": 0.3, "slope_cm-1_per_GPa": 6.7, "kinetic_energy_and_motion": "B 73%, O 25%; stretches B–O antisymmetrically"}, {"frequency_cm-1": 1325, "symmetry": "A", "allowed_in": "Raman and infrared", "gruneisen_parameter": 0.34, "slope_cm-1_per_GPa": 7.5, "kinetic_energy_and_motion": "B 73%, O 25%; stretches B–O antisymmetrically"}, {"frequency_cm-1": 1653, "symmetry": "A", "allowed_in": "Raman and infrared", "gruneisen_parameter": -0.24, "slope_cm-1_per_GPa": -6.6, "kinetic_energy_and_motion": "H 95%; bends H₂O groups"}, {"frequency_cm-1": 2543, "symmetry": "A", "allowed_in": "Raman and infrared", "gruneisen_parameter": -1.01, "slope_cm-1_per_GPa": -42.5, "kinetic_energy_and_motion": "H 89%; stretches O–H antisymmetrically"}, {"frequency_cm-1": 2817, "symmetry": "A", "allowed_in": "Raman and infrared", "gruneisen_parameter": -0.47, "slope_cm-1_per_GPa": -22.0, "kinetic_energy_and_motion": "H 95%; stretches O–H symmetrically"}, {"frequency_cm-1": 3615, "symmetry": "A", "allowed_in": "Raman and infrared", "gruneisen_parameter": -0.23, "slope_cm-1_per_GPa": -13.8, "kinetic_energy_and_motion": "H 94%; stretches O–H"}], "bulk_modulus_GPa": 61, "percent_change_of_axes_for_1_percent_of_volume": {"a": 0.1, "b": 0.11, "c": 0.8}}, "ground_state": {"method": "r²SCAN+rVV10", "program": "dft", "energy_above_hull_meV_per_atom": 0, "magnetic_order": "none"}, "notes_on_the_results": {"notes": ["A separate calculation of its harmonic spectrum, by frozen waves, found no imaginary mode at its own wavevectors."]}, "run_times": {"this_property": ["r²SCAN+rVV10 relaxation in a fixed cell, 9 runs (11 atoms, 504 k-points): from 12 s (1 step) to 24 s (5 steps) on 16 vCPUs (AMD EPYC), summing to 3.1 min.", "r²SCAN+rVV10 finite-difference Γ-point phonons with their ground state, 3 runs (11 atoms, 120 k-points): 39 to 58 s each on 16 vCPUs (AMD EPYC), summing to 2.3 min.", "Together these used 86 vCPU-minutes."]}}